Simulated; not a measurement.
{"formula": "Zr3Rh4As4", "space_group": "Pm", "property": "relaxed structure and formation energy", "method": {"name": "r²SCAN", "program": "dft", "known_error": "On compounds other than oxides and halides in our tests, it missed measured formation enthalpies by 0.06 eV per atom and volumes by 1.6% on average. Its competing phases and elements may have used any of our builds. Put on one zero, their energies agreed within 0.13 meV per atom in nine of ten, but about one magnetic run in fifty ended in another state."}, "notes": ["A learned potential took the relaxation's first steps, and DFT finished it. No distortion of lower symmetry was looked for, except any that an order of spins or orbitals brings, so the crystal may be unstable against one.", "The hull is built from a list of measured and predicted phases of these elements, in the same method. Most of those were relaxed by a learned potential and then loosely by DFT, which in a few left the potential's cell as it was.", "In our tests the cohesive energies of 22 transition metals missed by 0.4 eV per atom on average, and a compound carries its elements' errors in proportion.", "The states at the Fermi level are averaged over about 0.1 eV.", "A label such as Zr1 counts that element's sites, in the structure's order.", "The formation energy is relative to ω-Zr (lower in r²SCAN than its usual form), fcc Rh and black As (not its usual form).", "Our list of phases has no other structure of this formula, so none was compared."], "values": {"formation_energy_eV_per_atom": -0.963, "energy_above_hull_meV_per_atom": 89, "cohesive_energy_eV_per_atom": 5.54, "band_gap_eV": 0.0, "states_at_fermi_level_per_eV_per_atom": 0.64, "unenhanced_sommerfeld_coefficient_mJ_per_K2_per_mol_of_atoms": 1.5, "density_g_per_cm3": 8.48, "volume_Å3_per_atom": 17.53, "magnetic_order": "none", "dimensions_of_bonding": 3, "is_polar": true, "nearest_neighbours_Å": {"Rh–As": 2.43, "Zr–As": 2.68}, "neighbours": {"Zr1": "5 As (1 at 2.68, 2 at 2.73 and 2 at 2.85 Å), 6 Rh at 2.96 to 3.10 Å and 2 Zr at 3.39 and 3.49 Å", "Zr2": "5 As (2 at 2.84, 1 at 2.86 and 2 at 2.91 Å), 6 Rh at 2.88 to 3.06 Å and 4 Zr (1 at 3.39, 2 at 3.43 and 1 at 3.49 Å) [1 more As at 3.82 Å]", "Zr3": "5 As (1 at 2.80 and 4 at 2.84 Å), 6 Rh at 2.91 to 3.08 Å and 2 Zr at 3.43 Å [1 more As at 3.52 Å]", "Rh1 and Rh2": "4 As at 2.43 to 2.53 Å, 2 Rh at 2.85 to 2.97 Å and 4 Zr at 2.88 to 3.08 Å", "Rh3 and Rh4": "4 As at 2.50 to 2.62 Å, 5 Zr at 2.91 to 3.10 Å and 2 Rh at 2.85 to 2.97 Å", "As1 and As2": "4 Rh at 2.45 to 2.53 Å and 3 Zr at 2.68 to 2.86 Å", "As3": "4 Rh (2 at 2.43, 1 at 2.55 and 1 at 2.59 Å) and 4 Zr (2 at 2.73 and 2 at 2.91 Å)", "As4": "4 Rh (2 at 2.43, 1 at 2.50 and 1 at 2.62 Å) and 5 Zr (1 at 2.80, 2 at 2.84 and 2 at 2.85 Å)"}, "lowest_mixture_of_other_formulas": [{"formula": "ZrRhAs", "space_group": "Pnma", "share_of_atoms": 0.818, "formation_energy_eV_per_atom": -1.164, "structure_is_by_analogy": true}, {"formula": "RhAs2", "space_group": "P2_1/c", "share_of_atoms": 0.091, "formation_energy_eV_per_atom": -0.568, "structure_is_from": "the Materials Project"}, {"formula": "Rh2As", "space_group": "Fm-3m", "share_of_atoms": 0.091, "formation_energy_eV_per_atom": -0.525, "structure_is_from": "the Materials Project"}], "energy_above_that_mixture_meV_per_atom": 89}, "structure": {"cell": {"a": 6.501, "b": 3.974, "c": 7.466, "beta": 90.98}, "sites": [["Zr", "1a", 0, 0, 0], ["Zr", "1a", 0.4893, 0, 0.8484], ["Zr", "1b", 0.5463, 0.5, 0.4785], ["Rh", "1a", 0.3952, 0, 0.2241], ["Rh", "1a", 0.8733, 0, 0.6175], ["Rh", "1b", 0.1894, 0.5, 0.731], ["Rh", "1b", 0.6767, 0.5, 0.1064], ["As", "1a", 0.2402, 0, 0.529], ["As", "1a", 0.776, 0, 0.2986], ["As", "1b", 0.2797, 0.5, 0.0641], ["As", "1b", 0.7932, 0.5, 0.7897]], "relaxed_in": "r²SCAN", "before_relaxation": {"source": "a calculated one from the Open Quantum Materials Database", "space_group": "Pm", "cell": {"a": 6.528, "b": 3.987, "c": 7.535, "beta": 90.71}, "sites": [["Zr", "1a", 0, 0, 0], ["Zr", "1a", 0.4897, 0, 0.8521], ["Zr", "1b", 0.5484, 0.5, 0.4829], ["Rh", "1a", 0.3954, 0, 0.2288], ["Rh", "1a", 0.8735, 0, 0.6184], ["Rh", "1b", 0.1896, 0.5, 0.7355], ["Rh", "1b", 0.6768, 0.5, 0.1097], ["As", "1a", 0.2417, 0, 0.5332], ["As", "1a", 0.7788, 0, 0.3006], ["As", "1b", 0.2782, 0.5, 0.0697], ["As", "1b", 0.7934, 0.5, 0.7927]]}}, "notes_on_the_results": {"notes": ["Through its 5 As, Zr1 shares edges with 4 Zr and 6 Rh, and corners with 8 Zr (Zr–As–Zr 134 to 136°) and 8 Rh. Through its 5 As, Zr2 shares edges with 6 Zr and 6 Rh, and corners with 4 Zr (Zr–As–Zr 136°) and 8 Rh. Through its 5 As, Zr3 shares edges with 4 Zr and 6 Rh, and corners with 4 Zr (Zr–As–Zr 134 to 136°) and 8 Rh. Through its 4 As, Rh1 shares edges with 4 Zr and 2 Rh, and corners with 6 Zr and 8 Rh (Rh–As–Rh 110 to 130°). Through its 4 As, Rh2 shares edges with 4 Zr and 2 Rh, and corners with 8 Zr and 8 Rh (Rh–As–Rh 110 to 130°). Through their 4 As, Rh3 and Rh4 each share edges with 5 Zr and 2 Rh, and corners with 5 Zr and 8 Rh (Rh–As–Rh 104 to 128°).", "No lower state came from starting with parallel or opposed spins."]}, "run_times": {"relaxation_and_ground_state": ["The learned potential PET-MAD, first guess at the structure, which DFT may not use (11 atoms): 19 s on 4 vCPUs (AMD EPYC).", "r²SCAN single point, 2 runs (11 atoms): 31 s (168 k-points, light settings) and 49 s (54 k-points, spin-polarised) on 4 vCPUs (Intel Xeon).", "r²SCAN single point, 11 runs (11 atoms): from 8 s to 31 s (both of those: 168 k-points, spin-polarised, light settings) on 16 vCPUs, summing to 3.3 min.", "r²SCAN relaxation (11 atoms, 210 k-points, 6 steps): 33 s on 16 vCPUs (Intel Xeon).", "r²SCAN single point with band energies (11 atoms, 224 k-points, bands at 337 k-points): 34 s on 16 vCPUs (Intel Xeon).", "Together these used 77 vCPU-minutes."]}}